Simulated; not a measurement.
{"formula": "LiAlVF6", "space_group": "P-31c", "property": "altermagnetism and spin splitting", "method": {"name": "r²SCAN+U (U = 1 eV on V)", "program": "dft", "known_error": "Its classing of a given order agreed with a second analysis for all 137 antiferromagnets in our tests, so it is as sure as the calculated order and structure."}, "notes": ["These values belong to the calculated collinear order, which may well not be the real one, and another order would have others.", "The remaining notes are on the crystal's structure and ground state.", "In our tests on five chlorides and bromides, the gap in r²SCAN with a U was up to 1.5 eV too narrow. We have tested no fluoride, whose gap may be several eV too narrow.", "r²SCAN+U can choose the wrong magnetic order, or give one to a crystal that really has none."], "caution": "The crystal's structure or ground state is in some doubt; see the notes after the results.", "values": {"is_altermagnet": false, "largest_spin_moment_within_a_sphere_μB": 2.28}, "structure": {"cell": {"a": 5.098, "c": 8.643}, "sites": [["Li", "2b", 0, 0, 0], ["Al", "2c", "1/3", "2/3", 0.25], ["V", "2d", "2/3", "1/3", 0.25], ["F", "12i", 0.0398, 0.3679, 0.1335]], "relaxed_in": "r²SCAN+U (U = 1 eV on V)", "starting_structure": "a calculated one from the Alexandria database"}, "ground_state": {"method": "r²SCAN+U", "program": "dft", "energy_above_hull_meV_per_atom": 61, "magnetic_order": "antiferromagnetic", "kind_of_order_is_decided_in_this_method": false}, "notes_on_the_results": {"notes": ["In the calculated order, spins are parallel out to 5.10 Å, and opposed in all of the V–V pairs at 5.23 Å and in all at 7.30 Å. The real crystal's pattern can be another.", "It isn't an altermagnet, since an inversion takes one spin's atoms to the other's, which makes the two spins' bands the same at every k-point. None of the orders that were searched is one.", "The remaining notes are on the crystal's structure and ground state.", "The crystal lies 61 meV per atom above another structure of this formula, one built by analogy with a form of LiMnAlF₆, in space group P-31c too but with its atoms arranged differently.", "The magnetic order is undecided, since the lowest states are too close to rank with confidence.", "The gap depends on the order: in r²SCAN+U and on the same k-points, another state, with a net moment of 3.0 μB per formula unit, has a gap that is 0.15 eV narrower."]}}